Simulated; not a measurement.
{"formula": "CaAg2SiTe4", "space_group": "I-42m", "property": "Seebeck coefficient against doping and temperature", "of": {"carriers": "electrons"}, "method": {"name": "Boltzmann equation at a constant relaxation time, on HSE06's bands with spin–orbit coupling, as our own script fitted them to its levels and r²SCAN's", "program": "The DFT code and BoltzTraP2 26.3.1", "known_error": "In our only tests with gaps over 1 eV in r²SCAN, on three oxides and TiCoSb, whose gaps reach 2.2 eV, it fell short of all 14 measured coefficients, typically by a third."}, "notes": ["BoltzTraP2 interpolated the bands from 132 k-points that symmetry leaves distinct, and misses further points near the edges by about 1 meV.", "Each mass is that of one parabolic band with as many electrons and the same conductivity or Seebeck coefficient.", "The values without an axis are for grains of all orientations side by side.", "While one sign of carrier conducts, the coefficient depends on how the relaxation time changes with energy, and not on its length. The second set of values has scattering in proportion to the density of states, which in doped crystals missed measurements by more, nearly always falling short, and sometimes had the wrong sign.", "Doping only moves the Fermi level in the static crystal's bands, which is crude at 10²¹ per cm³. Phonon drag and polarons are left out, and whether the crystal can be so doped or so heated isn't calculated.", "The remaining notes are on the crystal's structure and ground state.", "r²SCAN+rVV10 puts Cu's and Ag's filled d levels too high, so such a compound's gap is typically 0.6 to 1.1 eV too narrow, and can close."], "caution": "Some of these results are doubtful; see the notes after them.", "values": {"net_doping_per_cm3": [1e+18, 1e+19, 1e+20, 1e+21], "seebeck_coefficient_microvolt_per_K": {"300 K": [-387, -221, -109, -56], "600 K": [-559, -366, -199, -86], "900 K": [-647, -450, -263, -107]}, "seebeck_coefficient_with_scattering_by_density_of_states_microvolt_per_K": {"300 K": [-259, -82, -23, 38], "600 K": [-407, -214, -64, 23], "900 K": [-504, -308, -128, -4]}, "seebeck_coefficient_by_axis_microvolt_per_K": {"a": {"300 K": [-386, -220, -111, -64], "600 K": [-564, -371, -206, -95], "900 K": [-656, -459, -272, -115]}, "c": {"300 K": [-389, -222, -105, -37], "600 K": [-549, -356, -185, -61], "900 K": [-629, -432, -244, -84]}}, "conductivity_over_relaxation_time_1e18_per_ohm_m_s": {"300 K": [0.075, 0.65, 4.3, 23], "600 K": [0.042, 0.41, 3.4, 20], "900 K": [0.027, 0.27, 2.5, 16]}, "conductivity_over_relaxation_time_by_axis_1e18_per_ohm_m_s": {"a": {"300 K": [0.072, 0.62, 4.2, 24], "600 K": [0.041, 0.4, 3.4, 21], "900 K": [0.028, 0.28, 2.5, 17]}, "c": {"300 K": [0.08, 0.69, 4.7, 20], "600 K": [0.044, 0.43, 3.5, 17], "900 K": [0.027, 0.26, 2.4, 13]}}, "undoped_seebeck_coefficient_microvolt_per_K": {"900 K": 147}, "undoped_seebeck_coefficient_with_scattering_by_density_of_states_microvolt_per_K": {"900 K": -267}, "undoped_seebeck_coefficient_by_axis_microvolt_per_K": {"a": {"900 K": 126}, "c": {"900 K": 189}}, "undoped_conductivity_over_relaxation_time_1e18_per_ohm_m_s": {"900 K": 4.8e-05}, "undoped_conductivity_over_relaxation_time_by_axis_1e18_per_ohm_m_s": {"a": {"900 K": 4.8e-05}, "c": {"900 K": 4.9e-05}}, "undoped_carriers_of_each_sign_per_cm3": {"900 K": 770000000000000.0}, "fermi_level_above_the_conduction_band_bottom_eV": {"300 K": [-0.04, 0.03, 0.12, 0.29], "600 K": [-0.18, -0.06, 0.07, 0.26], "900 K": [-0.37, -0.19, 0.0, 0.22]}, "conductivity_mass_in_electron_masses": {"300 K": [0.38, 0.44, 0.65, 1.2], "600 K": [0.67, 0.69, 0.82, 1.4], "900 K": [1.0, 1.0, 1.1, 1.8]}, "seebeck_mass_in_electron_masses": {"300 K": [0.44, 0.53, 0.86, 1.9], "600 K": [0.83, 0.86, 1.0, 1.5], "900 K": [1.1, 1.1, 1.2, 1.3]}, "highest_power_factor_over_relaxation_time_1e10_W_per_m_K2_s": {"300 K": 7.2, "600 K": 16, "900 K": 23}, "doping_at_that_power_factor_per_cm3": {"300 K": 1e+21, "600 K": 4e+20, "900 K": 4e+20}, "seebeck_coefficient_at_that_power_factor_microvolt_per_K": {"300 K": -56, "600 K": -120, "900 K": -166}, "with_a_coefficient_of_at_least_100_microvolt_per_K": {"highest_power_factor_over_relaxation_time_1e10_W_per_m_K2_s": {"300 K": 5.1}, "doping_at_that_power_factor_per_cm3": {"300 K": 1e+20}, "seebeck_coefficient_at_that_power_factor_microvolt_per_K": {"300 K": -107}}, "gap_of_these_bands_eV": 1.87}, "structure": {"cell": {"a": 6.788, "c": 11.22}, "sites": [["Ag", "4d", 0, 0.5, 0.25], ["Ca", "2a", 0, 0, 0], ["Si", "2b", 0, 0, 0.5], ["Te", "8i", 0.2137, 0.2137, 0.3707]], "relaxed_in": "r²SCAN+rVV10", "starting_structure": "a calculated one from the Alexandria database"}, "ground_state": {"method": "r²SCAN+rVV10", "program": "dft", "energy_above_hull_meV_per_atom": 83, "magnetic_order": "none"}, "notes_on_the_results": {"notes": ["The bands are r²SCAN's, corrected by a fit to HSE06's own levels at 35 k-points. Near the edges the fit misses a point that is left out of it by about 3 meV, on average.", "The bands have a gap of 1.87 eV, against a gap of 1.47 eV in r²SCAN with spin–orbit coupling.", "Within 0.3 eV of their bottom, the conduction bands have minima at Γ (one valley), at the zone-boundary point k = (0, 0, 1) (one valley, 0.06 eV higher) and at the zone-boundary point k = (0.5, 0.5, 0.5) (2 valleys, 0.26 eV higher). Here k is in the reciprocal axes of the conventional cell. Valleys with a barrier of under 15 meV between them count as one.", "The undoped values hang on the gap, and the coefficient above all on the assumption that electrons and holes have the same relaxation time. At 900 K the two sets disagree even in its sign, so the bands alone don't settle it. At 900 K they hold only for a perfect crystal, since a real one's defects can outnumber so few carriers. At 900 K the coefficient can be tens of μV/K off, since the sums count no state over 18 kT from the Fermi level. At 300 and 600 K the gap is too wide for the sums to give them.", "The highest power factor is sought among the dopings of 10¹⁷ to 10²¹ per cm³ that give the coefficient the carriers' own sign, and leave the Fermi level within 0.5 eV of the gap. At 300 K it is still rising at one of those limits. At 300 K its coefficient is under 100 μV/K in size, so the carriers' own conduction of heat would leave a poor thermoelectric."]}, "run_times": {"this_property": ["r²SCAN single point, 2 runs (8 atoms): 11 s (32 k-points) and 14 s (144 k-points) on 4 vCPUs (AMD EPYC).", "r²SCAN single point with band energies, 2 runs (8 atoms, 32 k-points): 10 s (bands at 20 k-points) and 26 s (bands at 42 k-points) on 4 vCPUs (AMD EPYC).", "r²SCAN+SOC single point with band energies, 3 runs (8 atoms, 32 k-points): from 16 s (bands at 22 k-points) to 67 s (bands at 104 k-points) on 16 vCPUs (Intel Xeon), summing to 2.0 min.", "r²SCAN+SOC single point with band energies, 3 runs (8 atoms, 32 k-points): from 34 s (bands at 3 k-points) to 40 s (bands at 5 k-points) on 4 vCPUs (Intel Xeon), summing to 1.8 min.", "Gaussian-process model of a hybrid's correction to the bands, 3 runs: 1 to 2 s each on 4 vCPUs (AMD EPYC), summing to 4 s.", "HSE06+SOC single point with band energies, 2 runs (8 atoms, 16 k-points, light settings): 92 s (bands at 12 k-points) and 3.7 min (bands at 18 k-points) on 16 vCPUs.", "BoltzTraP2, band interpolation and Boltzmann transport (8 atoms, 14 bands, 132 irreducible k-points): 9 s on 4 vCPUs (AMD EPYC).", "BoltzTraP2, band interpolation and search for valleys (8 atoms, 14 bands, 132 irreducible k-points): 7 s on 4 vCPUs (AMD EPYC).", "Together these used 2.1 vCPU-hours."]}}